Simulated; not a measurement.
{"formula": "Ba4Sr5Ir", "space_group": "I4/mmm", "property": "Bader charges", "method": {"name": "r²SCAN, with Bader's analysis of the density", "program": "our DFT code", "known_error": "In our tests on over 100 crystals, our DFT code's and VASP's mean charges of an element differed by 0.01 e in the median, and by about 0.3 e at most, in perchlorates, where our DFT code's match a calculation with all the electrons."}, "notes": ["Sites are numbered by element in the order of the structure's list, and are given only where an element's atoms differ by 0.05 e or more.", "A Bader charge is not an oxidation state: in a salt it's usually smaller, and in an alloy it also counts how the atoms share the space.", "Our own script averages the atoms' charges, and gives any maximum of the density on a bond between two like atoms of a non-metal or metalloid to those atoms.", "Electrons between the atoms, as in an electride, count as an atom's unless the density has a maximum there.", "The values leave out spin–orbit coupling."], "caution": "The crystal's structure or ground state is in some doubt; see the notes after the results.", "structure": {"cell": {"a": 13.305, "c": 6.151}, "sites": [["Ba", "8i", 0.3309, 0, 0], ["Sr", "2a", 0, 0, 0], ["Sr", "8h", 0.3447, 0.3447, 0], ["Ir", "2b", 0, 0, 0.5]], "relaxed_in": "r²SCAN", "starting_structure": "a calculated one from the Alexandria database"}, "values": {"mean_charges_e": {"Ba": 0.13, "Sr": 0.53, "Ir": -3.16}, "charges_of_unlike_sites_e": {"Sr1": 0.87, "Sr2": 0.44}, "mean_basin_volumes_Å3": {"Ba": 62.1, "Sr": 45.8, "Ir": 67.0}}, "ground_state": {"method": "r²SCAN", "program": "our DFT code", "energy_above_hull_meV_per_atom": 36, "magnetic_order": "none"}, "notes_on_the_results": {"notes": ["The remaining notes are on the crystal's structure and ground state.", "No moments are counted, by the atomic spheres and the net moment, but the run that gives the ground state's energy is spin-polarised, which the real crystal may not be. Its spin density's absolute value adds up to 0.36 μB per atom. Other results here may be for a state without spin.", "In its magnetic order, a distortion strains the crystal by up to 0.3% and shifts atoms by up to 0.01 Å, which is averaged out in the structure that is given."]}, "run_times": {"this_property": ["Our DFT code, r²SCAN single point with Bader charges, 2 runs (20 atoms, 96 k-points, spin-polarised): 8.5 to 9.5 min each on 16 vCPUs (AMD EPYC)."]}}